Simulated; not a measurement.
{"formula": "Co2Pt", "space_group": "Cmcm", "property": "Bader charges", "method": {"name": "r²SCAN, with Bader's analysis of the density", "program": "our DFT code", "known_error": "In our tests on over 100 crystals, our DFT code's and VASP's mean charges of an element differed by 0.01 e in the median, and by about 0.3 e at most, in perchlorates, where our DFT code's match a calculation with all the electrons."}, "notes": ["A Bader charge is not an oxidation state: in a salt it's usually smaller, and in an alloy it also counts how the atoms share the space.", "Our own script averages the atoms' charges, and gives any maximum of the density on a bond between two like atoms of a non-metal or metalloid to those atoms.", "Electrons between the atoms, as in an electride, count as an atom's unless the density has a maximum there.", "The values leave out spin–orbit coupling.", "The remaining notes are on the crystal's structure and ground state.", "r²SCAN puts the magnetic metals Cr, Fe and Co too low in energy beside many of their compounds, so one that has been made can seem unstable, most of all where that element is among its competing phases.", "r²SCAN can give a metal moments that are too large, or that the real one lacks, and can choose the wrong order."], "structure": {"cell": {"a": 7.995, "b": 4.482, "c": 4.162}, "sites": [["Co", "8g", 0.1761, 0.1665, 0.25], ["Pt", "4c", 0, 0.6843, 0.25]], "relaxed_in": "r²SCAN", "starting_structure": "a calculated one from the Alexandria database"}, "values": {"mean_charges_e": {"Co": 0.35, "Pt": -0.7}, "mean_basin_volumes_Å3": {"Co": 10.2, "Pt": 16.8}}, "ground_state": {"method": "r²SCAN", "program": "our DFT code", "energy_above_hull_meV_per_atom": 40, "magnetic_order": "ferromagnetic"}, "run_times": {"this_property": ["Our DFT code, r²SCAN single point with Bader charges (6 atoms, 1,152 k-points, spin-polarised): 1.7 min on 4 vCPUs (AMD EPYC)."]}}